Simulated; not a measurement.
{"formula": "Re2P", "space_group": "Pnma", "property": "the thermal expansion, the Grüneisen parameter, and the volume and bulk modulus when warm", "method": {"name": "quasi-harmonic phonons, starting from the crystal as relaxed in r²SCAN", "program": "The DFT code; the learned potential PET-OMAD; the learned potential PET-MAD; the learned potential PET-OMat", "settings": {"functional": "PBEsol", "axes": false}, "run_in": "PBEsol", "by_quantity": ["bulk modulus: PBEsol, Reuss's bound at 300 K, on the crystal relaxed again in that", "Grüneisen parameter: PBEsol, quasi-harmonic to first order, at 300 K, on the crystal relaxed again in that", "heat capacity: PBEsol, quasi-harmonic to first order, at constant pressure, with the electrons' part, if any, at 300 K, on the crystal relaxed again in that", "linear thermal expansion: PBEsol, quasi-harmonic to first order, at 300 K, on the crystal relaxed again in that; a mean over directions", "mean linear thermal expansion: PBEsol, quasi-harmonic to first order, on the crystal relaxed again in that; a mean over directions"], "in_general": "Phonons at a few wavevectors are calculated with the crystal pulled and pushed, after relaxing it in the chosen functional. Grüneisen's relation gives the expansion, at the volume of 0 K. Further anharmonicity and magnetic disorder are left out. For 50 simple crystals at 300 K, PBEsol and r²SCAN were typically 5–10% off measurement, and one time in ten a quarter off (Adachi, 2009; Corruccini and Gniewek, 1961; others). The DFT code gives the forces and stresses. Our own scripts take the compliance and the phonons by finite differences, and sum over the modes. Learned potentials, on structures that they relaxed, usually guide the choice of wavevectors and swelling.", "caveats": ["Learned potentials only chose its wavevectors and screened its stability.", "This first-order formula was chosen here over the full quasi-harmonic one because it matched measured expansions better, and this crystal may have been among those compared."]}, "structure": {"cell": {"a": 5.528, "b": 2.946, "c": 10.054}, "sites": [["Re", "4c", 0.1465, 0.25, 0.2131], ["Re", "4c", 0.1749, 0.25, 0.9354], ["P", "4c", 0.0987, 0.25, 0.602]], "relaxed_in": "r²SCAN", "starting_structure": "a measured one from the Crystallography Open Database"}, "values": {"mean_linear_thermal_expansion_at_300_K_by_PBEsol_in_10⁻⁶/K": 5.2, "mean_linear_thermal_expansion_from_300_to_1000_K_by_PBEsol_in_10⁻⁶/K": 5.6, "mean_Grüneisen_parameter_at_300_K_by_PBEsol": 1.77, "thermal_pressure_coefficient_at_300_K_by_PBEsol_in_MPa/K": 4.91, "Reuss_bulk_modulus_at_300_K_by_PBEsol_in_GPa": "312.1 (and 319.4 at 0 K without vibrations)", "heat_capacity_at_constant_pressure_at_300_K_by_PBEsol_in_J/(K·mol_of_atoms)": 22.8, "volume_at_300_K_with_vibrations_by_PBEsol_in_Å³_per_atom": "13.56 (and 13.48 without them)", "mean_linear_thermal_expansion_at_300_K_in_the_full_quasi-harmonic_approximation_by_PBEsol_in_10⁻⁶/K": 5.3, "share_of_the_positive_part_of_the_expansion_at_300_K_that_modes_with_a_negative_Grüneisen_parameter_cancel_by_PBEsol_in_%": 0}, "notes_on_the_results": {"notes": ["Thermal expansion, quasi-harmonic to first order, in the DFT code with PBEsol, after relaxing the crystal again in that method, to 13.48 Å³ per atom. The phonons are frozen waves at 2 special wavevectors, in supercells of up to 24 atoms, with the crystal pulled and pushed by up to 0.8%. The wavevectors were chosen by the learned potentials PET-OMAD and PET-MAD, which give 5.6 and 4.3 × 10⁻⁶/K for the mean coefficient, on structures that the potentials relaxed and DFT didn't. In our tests such a set typically missed a denser one's mean coefficient by 1%, and one time in ten by 4%.", "At 300 K the mean linear coefficient is 5.2 × 10⁻⁶/K. The mean coefficient is 3.0 at 100 K, 4.7 at 200 K, 5.4 at 400 K, 5.5 at 500 K, 5.6 at 700 K, 5.7 at 1000 K and 5.8 at 1300 K, and averages 5.6 from 300 to 1000 K. The modes and the stiffness are kept as at 0 K, so a real crystal's coefficient usually rises further when hot.", "At 300 K the coefficient is the mean Grüneisen parameter, 1.77, times the heat capacity, 2.77 J/(K cm³), over three times the bulk modulus, 316.1 GPa by Reuss's bound, all at the volume that zero-point motion gives at 0 K. The first two multiply to the thermal pressure coefficient, by which the pressure rises at fixed volume: 4.91 MPa/K. The full quasi-harmonic approximation, which lets the crystal soften as it swells and here, as a simplification, takes each frequency as a straight line in the strain, gives 5.3 × 10⁻⁶/K, which is no surer.", "The lowest third of the modes, at 128 cm⁻¹ on average and with 93% of their kinetic energy on Re, have a Grüneisen parameter of 1.66, and add 1.7 × 10⁻⁶/K to the mean coefficient. For the middle third (179 cm⁻¹, 95% on Re) those are 1.94 and 2.0, and for the highest (368 cm⁻¹, 89% on P) 1.75 and 1.5. In our test, a finer set of wavevectors typically moved such a parameter by under 0.1, but by up to 0.4, and a frequency by up to 6%. No mode at these wavevectors has a negative Grüneisen parameter.", "Zero-point motion changes the static crystal's volume by +0.26%, and warming to 300 K by a further +0.30%, which makes 13.56 Å³ per atom. That takes the bulk modulus from the static crystal's 319.4 GPa to 312.1. The heat capacity at 300 K is 22.6 J/(K·mol of atoms) at constant volume, and 22.8 at constant pressure. Of each, 0.3 is the electrons'.", "The calculated modes' frequencies follow, in cm⁻¹ at the volume of 0 K, with each one's Grüneisen parameter under an even pressure in brackets. At q = (1/2, 0, 0), which stands for 50.0% of the zone: 2 × 92 (1.03), 2 × 95 (1.48), 2 × 127 (1.72), 2 × 130 (1.03), 2 × 133 (1.83), 2 × 139 (1.84), 2 × 144 (2.09), 2 × 151 (1.99), 2 × 162 (1.50), 2 × 182 (2.01), 2 × 197 (1.90), 2 × 204 (2.04), 2 × 261 (2.67), 2 × 283 (2.36), 2 × 328 (1.00), 2 × 340 (1.05), 2 × 465 (1.14), 2 × 483 (1.11). At q = (1/2, 1/2, 0), which stands for 50.0% of the zone: 4 × 121 (1.76), 4 × 144 (1.73), 4 × 150 (1.94), 4 × 172 (1.90), 4 × 188 (2.24), 4 × 193 (1.79), 4 × 238 (3.17), 4 × 429 (1.02), 4 × 462 (1.12). Here q is in the reciprocal axes of the conventional cell.", "In DFT the crystal is stable at the wavevectors that were calculated, near the volume that zero-point motion gives it, and hasn't been tested elsewhere. The electrons are smeared by 0.25 eV, which can hide an instability that comes from states near the Fermi level. The crystal is stable throughout the zone in the learned potentials PET-OMAD, PET-MAD and PET-OMat, on structures that the potentials relaxed and DFT didn't. Left out are defects, melting and other changes of phase, and any anharmonicity beyond the modes' shift with strain."], "on_the_method": {"caveats": ["The wavevectors were chosen by the learned potentials PET-OMAD and PET-MAD, which give 5.6 and 4.3 × 10⁻⁶/K for the mean coefficient, on structures that the potentials relaxed and DFT didn't. In our tests such a set typically missed a denser one's mean coefficient by 1%, and one time in ten by 4%.", "For the middle third (179 cm⁻¹, 95% on Re) those are 1.94 and 2.0, and for the highest (368 cm⁻¹, 89% on P) 1.75 and 1.5. In our test, a finer set of wavevectors typically moved such a parameter by under 0.1, but by up to 0.4, and a frequency by up to 6%."]}}, "run_times": {"this_calculation": ["PBEsol single point, 24 runs (12 atoms): from 5 s (60 k-points) to 22 s (546 k-points) on 4 vCPUs (AMD EPYC), summing to 6.5 min.", "PBEsol single point, 22 runs (24 atoms, 96 k-points): 12 to 41 s each on 16 vCPUs, summing to 7.8 min.", "PBEsol relaxation, 2 runs (12 atoms, 6 steps): 6 s (240 k-points) and 15 s (546 k-points) on 16 vCPUs (AMD EPYC).", "The learned potential PET-OMAD, relaxation, and quasi-harmonic phonons in supercells (12-atom unit cell): 61 s on 4 vCPUs (Intel Xeon).", "The learned potential PET-MAD, relaxation, and quasi-harmonic phonons in supercells (12-atom unit cell): 83 s on 4 vCPUs (Intel Xeon).", "The learned potential PET-OMat, relaxation, and quasi-harmonic phonons in supercells (12-atom unit cell): 62 s on 4 vCPUs (Intel Xeon).", "Together these used 2.8 vCPU-hours."]}}